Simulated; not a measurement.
{"formula": "YPtAu2", "space_group": "Cmcm", "property": "orbital make-up of the electronic states", "method": {"name": "r²SCAN, with Löwdin's projections of the states", "program": "our DFT code", "known_error": "In our tests on 61 crystals, our DFT code and VASP agreed within 0.05 eV on a centre and 1 point on a share nine times in ten, but another choice of orbitals often changes a share by 10 to 60% of itself, and typically moves a centre by 0.1 eV, or by 0.3 for an early metal's d and 0.7 for a metal's p."}, "notes": ["Our DFT code projects the states on free atoms' orbitals, made orthogonal by Löwdin's method, and our own script averages over energy, so counts and shares are approximate.", "A shell's centre is the mean energy of the middle 80% of its filled states, over all its element's atoms, and its marks are the means around their 10% and 90% points. Its count includes its share of the bonds, so a formally empty shell has one too.", "Energies are from the Fermi level, and states are counted down to −12 eV, or −17 for Y 4d. A shell may have gaps between its marks, so its centre is a mean and needn't be a level. Weight in a distant band can pull a mark far out, and the centre too.", "Densities of states are of both spins, and are converged to about 5%, except beside narrow peaks and in dips. Those at the Fermi level are averaged over about 0.1 eV, so beside a steep edge they take in its tail.", "The d shell of Y is wide enough to take in part of the neighbours' states, so its weight in the filled states and at the Fermi level can be too high.", "These states are calculated without spin–orbit coupling, which would split Au 5d and Pt 5d."], "caution": "Some of these results are doubtful; see the notes after them.", "values": {"filled_shells": {"Y 4d": {"electrons_per_atom": 2.0, "centre_eV": -3.15, "lower_mark_eV": -6.1, "upper_mark_eV": -0.5}, "Pt 5d": {"electrons_per_atom": 9.2, "centre_eV": -3.03, "lower_mark_eV": -5.6, "upper_mark_eV": -1.4}, "Au 5d": {"electrons_per_atom": 9.7, "centre_eV": -4.55, "lower_mark_eV": -5.9, "upper_mark_eV": -2.3}}, "states_at_the_fermi_level_per_eV_per_atom": 0.32, "mean_states_per_eV_per_atom_in_ranges_from_the_fermi_level": {"−1.5 to 0 eV": 0.51, "−0.3 to 0 eV": 0.37, "0 to 0.3 eV": 0.38, "0 to 1.5 eV": 0.42}, "shares_at_the_fermi_level_percent": {"Y 4d": 30, "Pt 5d": 16, "Au 5d": 11, "the rest": 42}, "states_at_the_fermi_level_per_eV_per_atom_of_its_element": {"Y 4d": 0.38, "Pt 5d": 0.21, "Au 5d": 0.067}}, "structure": {"cell": {"a": 4.156, "b": 9.927, "c": 7.761}, "sites": [["Y", "4c", 0, 0.0627, 0.25], ["Pt", "4c", 0, 0.7667, 0.25], ["Au", "8f", 0, 0.3695, 0.0571]], "relaxed_in": "r²SCAN", "starting_structure": "a calculated one from the Alexandria database"}, "ground_state": {"method": "r²SCAN", "program": "our DFT code", "energy_above_hull_meV_per_atom": 78, "magnetic_order": "none"}, "notes_on_the_results": {"notes": ["Within 1.5 eV of the Fermi level the density of states, per eV and atom and averaged over about 0.1 eV, is highest (0.73) at −1.30 eV. Within 1.5 eV of the Fermi level it is lowest (0.32) at the Fermi level.", "The rest of the states lies in shells that aren't named, such as most elements' outer s, or in no orbital, as between the atoms. At the Fermi level it is so large that the named shells are a poor description. Most metals' empty p shells aren't projected on, so their neighbours' counts and shares take in part of that weight."]}, "run_times": {"this_property": ["Our DFT code, r²SCAN single point with density of states (8 atoms, 405 k-points, 2,601-point k-mesh for the density of states): 18 s on 16 vCPUs (AMD EPYC)."]}}